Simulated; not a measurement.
{"formula": "AuF3", "space_group": "R-3c", "property": "effective masses", "method": {"name": "r²SCAN without spin–orbit coupling or phonons, as the bare bands' conductivity masses, averaged over each edge's carriers at 300 K", "program": "The DFT code and BoltzTraP2 26.3.1", "known_error": "We have no test on magnets, whose masses depend strongly on the functional."}, "notes": ["A carrier's mass is the harmonic mean over directions.", "The distance to the next band is the least at one k-point, among the states within 0.1 eV of the edge.", "Spin–orbit coupling on its heavy atoms can change the masses markedly.", "The moments are held in their order, which a real crystal may have lost at 300 K. Another order, even of nearly the same energy, can halve or double a heavy mass.", "Coordinates of k are in the reciprocal axes of the conventional cell.", "The remaining notes are on the crystal's structure and ground state.", "r²SCAN can choose the wrong magnetic order, or give one to a crystal that really has none."], "caution": "Some of these results are doubtful; see the notes after them.", "structure": {"cell": {"a": 5.75, "c": 14.425}, "sites": [["Au", "6b", 0, 0, 0], ["F", "18e", 0.4402, 0, 0.25]], "relaxed_in": "r²SCAN", "starting_structure": "a calculated one from the Alexandria database"}, "values": {"electron_mass_mₑ": 0.74, "electron_masses_by_direction_mₑ": {"in the ab plane": 0.77, "along c": 0.69}, "electron_density_of_states_mass_mₑ": 2.6, "effective_density_of_conduction_states_at_300_K_per_cm3": 1e+20, "conduction_bottom_at": "near k = (0, 0.39, 0.8)", "distance_to_the_next_conduction_band_of_its_spin_eV": 1.75, "hole_mass_mₑ": 0.29, "hole_masses_by_direction_mₑ": {"in the ab plane": 0.27, "along c": 0.36}, "hole_density_of_states_mass_mₑ": 3.2, "effective_density_of_valence_states_at_300_K_per_cm3": 1.5e+20, "valence_top_at": "zone-boundary point k = (0.5, 0, 0.5)", "distance_to_the_next_valence_band_of_its_spin_eV": 0.0}, "ground_state": {"method": "r²SCAN", "program": "dft", "energy_above_hull_meV_per_atom": 115, "magnetic_order": "antiferromagnetic"}, "notes_on_the_results": {"notes": ["HSE06 puts the conduction bottom at zone-boundary point k = (0, 0.5, 1), so the electrons' masses may differ from these.", "The gap of these bands, 0.24 eV, is well under HSE06's, 1.56, so a light band's mass is probably too light.", "The remaining notes are on the crystal's structure and ground state.", "The crystal lies 115 meV per atom above another structure of this formula, one from the Materials Project in space group P6_122.", "Without a U, the gap in r²SCAN of a compound with moments on an open d shell can be several times too narrow."]}, "run_times": {"this_property": ["r²SCAN single point with band energies, 6 runs (8 atoms, 7×7×7 k-mesh, spin-polarised): from 7 s (bands at 57 k-points) to 19 s (bands at 320 k-points) on 16 vCPUs (AMD EPYC), summing to 79 s.", "r²SCAN single point with band energies (8 atoms, 7×7×7 k-mesh, bands at 1 k-point, spin-polarised): 14 s on 4 vCPUs (AMD EPYC).", "BoltzTraP2, band interpolation and Boltzmann transport (8 atoms, 6 bands, 624 irreducible k-points): 32 s on 4 vCPUs (AMD EPYC).", "Together these used 24 vCPU-minutes."]}}